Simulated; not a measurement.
{"series": "Responses to fields and strains: Al0.83Sc0.17N with 2 X on cation sites, in a cell of 48 formula units, stress-free", "what_changes": "the element X", "about": "These values are gathered from the members' own records, and the series may have further members that aren't given here. A pair of members is compared in the methods that have both. The methods disagree on it if two put it in opposite orders, each by more than any stated margin, and it's otherwise too close to tell if one is within that margin. Signs are counted likewise. A percentage is null where the mean size is within the margin. Agreement between methods doesn't show that they're right.", "quantities": [{"quantity": "the wurtzite phase's static permittivity along c", "methods_and_checks": ["DFT, for one domain at 0 K, from structures that the learned potential PET-MAD proposed. Each functional has its own relaxations. Against measurements, the static permittivity of stress-free cells in r²SCAN+rVV10 had errors of −35 to +15% (9 values) in AlN and its alloys."], "members": [{"member": "Y", "r²SCAN+rVV10": 11.25, "r²SCAN": 11.28, "PBEsol": 12.03, "LDA": 11.78, "HSE06": 11.18}, {"member": "La", "r²SCAN+rVV10": 11.73, "r²SCAN": 11.78, "PBEsol": 12.56, "LDA": 12.29, "HSE06": 11.61}, {"member": "Lu", "r²SCAN+rVV10": 11.13, "r²SCAN": 11.16, "PBEsol": 11.89, "LDA": 11.65, "HSE06": 11.06}, {"member": "Gd", "r²SCAN+rVV10": 11.27, "r²SCAN": 11.31, "PBEsol": 12.04, "LDA": 11.8, "HSE06": 11.2}, {"member": "In", "r²SCAN+rVV10": 10.9, "r²SCAN": 10.93, "PBEsol": 11.62, "LDA": 11.35, "HSE06": 10.81}], "agreement": {"margin": 0.05, "all methods": {"on_each_member's_sign": {"agree": 5, "disagree": 0}, "on_each_pair's_order": {"agree": 9, "disagree": 0, "too_close_to_tell": 1}}, "r²SCAN against r²SCAN+rVV10": {"on_each_member's_sign": {"agree": 5, "disagree": 0}, "on_each_pair's_order": {"agree": 9, "disagree": 0, "too_close_to_tell": 1}, "mean_difference": 0.036, "mean_absolute_difference_as_percent_of_the_mean_size": 0.3, "mean_absolute_difference_in_changes_between_members_as_percent_of_their_mean_size": 2.8}, "PBEsol against r²SCAN+rVV10": {"on_each_member's_sign": {"agree": 5, "disagree": 0}, "on_each_pair's_order": {"agree": 9, "disagree": 0, "too_close_to_tell": 1}, "mean_difference": 0.772, "mean_absolute_difference_as_percent_of_the_mean_size": 6.9, "mean_absolute_difference_in_changes_between_members_as_percent_of_their_mean_size": 13.3}, "LDA against r²SCAN+rVV10": {"on_each_member's_sign": {"agree": 5, "disagree": 0}, "on_each_pair's_order": {"agree": 9, "disagree": 0, "too_close_to_tell": 1}, "mean_difference": 0.518, "mean_absolute_difference_as_percent_of_the_mean_size": 4.6, "mean_absolute_difference_in_changes_between_members_as_percent_of_their_mean_size": 12.8}, "HSE06 against r²SCAN+rVV10": {"on_each_member's_sign": {"agree": 5, "disagree": 0}, "on_each_pair's_order": {"agree": 9, "disagree": 0, "too_close_to_tell": 1}, "mean_difference": -0.084, "mean_absolute_difference_as_percent_of_the_mean_size": 0.7, "mean_absolute_difference_in_changes_between_members_as_percent_of_their_mean_size": 6.7}}}, {"quantity": "the wurtzite phase's e33, in C/m²", "methods_and_checks": ["DFT, for one domain at 0 K, from structures that the learned potential PET-MAD proposed. Each functional has its own relaxations. Against measurements, the constants e of stress-free cells in r²SCAN+rVV10 had errors of −13 to +24% (14 values) in AlN and its alloys."], "members": [{"member": "Y", "r²SCAN+rVV10": 1.96, "r²SCAN": 1.89, "PBEsol": 2.06, "LDA": 2.16, "HSE06": 1.99}, {"member": "La", "r²SCAN+rVV10": 1.81, "r²SCAN": 1.74, "PBEsol": 1.92, "LDA": 2.01, "HSE06": 1.82}, {"member": "Lu", "r²SCAN+rVV10": 1.98, "r²SCAN": 1.91, "PBEsol": 2.07, "LDA": 2.17, "HSE06": 1.99}, {"member": "Gd", "r²SCAN+rVV10": 1.91, "r²SCAN": 1.84, "PBEsol": 2.01, "LDA": 2.11, "HSE06": 1.93}, {"member": "In", "r²SCAN+rVV10": 1.85, "r²SCAN": 1.79, "PBEsol": 1.92, "LDA": 2.01, "HSE06": 1.87}], "agreement": {"margin": 0.015, "all methods": {"on_each_member's_sign": {"agree": 5, "disagree": 0}, "on_each_pair's_order": {"agree": 8, "disagree": 0, "too_close_to_tell": 2}}, "r²SCAN against r²SCAN+rVV10": {"on_each_member's_sign": {"agree": 5, "disagree": 0}, "on_each_pair's_order": {"agree": 10, "disagree": 0}, "mean_difference": -0.068, "mean_absolute_difference_as_percent_of_the_mean_size": 3.6, "mean_absolute_difference_in_changes_between_members_as_percent_of_their_mean_size": 4.4}, "PBEsol against r²SCAN+rVV10": {"on_each_member's_sign": {"agree": 5, "disagree": 0}, "on_each_pair's_order": {"agree": 8, "disagree": 0, "too_close_to_tell": 2}, "mean_difference": 0.094, "mean_absolute_difference_as_percent_of_the_mean_size": 4.9, "mean_absolute_difference_in_changes_between_members_as_percent_of_their_mean_size": 20.0}, "LDA against r²SCAN+rVV10": {"on_each_member's_sign": {"agree": 5, "disagree": 0}, "on_each_pair's_order": {"agree": 8, "disagree": 0, "too_close_to_tell": 2}, "mean_difference": 0.19, "mean_absolute_difference_as_percent_of_the_mean_size": 10.0, "mean_absolute_difference_in_changes_between_members_as_percent_of_their_mean_size": 20.0}, "HSE06 against r²SCAN+rVV10": {"on_each_member's_sign": {"agree": 5, "disagree": 0}, "on_each_pair's_order": {"agree": 9, "disagree": 0, "too_close_to_tell": 1}, "mean_difference": 0.018, "mean_absolute_difference_as_percent_of_the_mean_size": 0.9, "mean_absolute_difference_in_changes_between_members_as_percent_of_their_mean_size": 11.1}}}, {"quantity": "the wurtzite phase's d33 with its plane clamped, in pm/V", "methods_and_checks": ["DFT, for one domain at 0 K, from structures that the learned potential PET-MAD proposed. Each functional has its own relaxations. Against measurements, the constants d of stress-free cells in r²SCAN+rVV10 had errors of −22 to +28% (9 values) in AlN and its alloys."], "members": [{"member": "Y", "r²SCAN+rVV10": 7.16, "r²SCAN": 6.88, "PBEsol": 8.29, "LDA": 8.4, "HSE06": 7.34}, {"member": "La", "r²SCAN+rVV10": 6.41, "r²SCAN": 6.15, "PBEsol": 7.48, "LDA": 7.59, "HSE06": 6.54}, {"member": "Lu", "r²SCAN+rVV10": 7.23, "r²SCAN": 6.94, "PBEsol": 8.33, "LDA": 8.46, "HSE06": 7.37}, {"member": "Gd", "r²SCAN+rVV10": 6.9, "r²SCAN": 6.63, "PBEsol": 7.98, "LDA": 8.1, "HSE06": 7.06}, {"member": "In", "r²SCAN+rVV10": 6.37, "r²SCAN": 6.15, "PBEsol": 7.21, "LDA": 7.29, "HSE06": 6.48}], "agreement": {"margin": 0.05, "all methods": {"on_each_member's_sign": {"agree": 5, "disagree": 0}, "on_each_pair's_order": {"agree": 8, "disagree": 0, "too_close_to_tell": 2}}, "r²SCAN against r²SCAN+rVV10": {"on_each_member's_sign": {"agree": 5, "disagree": 0}, "on_each_pair's_order": {"agree": 9, "disagree": 0, "too_close_to_tell": 1}, "mean_difference": -0.264, "mean_absolute_difference_as_percent_of_the_mean_size": 3.9, "mean_absolute_difference_in_changes_between_members_as_percent_of_their_mean_size": 6.5}, "PBEsol against r²SCAN+rVV10": {"on_each_member's_sign": {"agree": 5, "disagree": 0}, "on_each_pair's_order": {"agree": 8, "disagree": 0, "too_close_to_tell": 2}, "mean_difference": 1.04, "mean_absolute_difference_as_percent_of_the_mean_size": 15.3, "mean_absolute_difference_in_changes_between_members_as_percent_of_their_mean_size": 24.7}, "LDA against r²SCAN+rVV10": {"on_each_member's_sign": {"agree": 5, "disagree": 0}, "on_each_pair's_order": {"agree": 9, "disagree": 0, "too_close_to_tell": 1}, "mean_difference": 1.15, "mean_absolute_difference_as_percent_of_the_mean_size": 16.9, "mean_absolute_difference_in_changes_between_members_as_percent_of_their_mean_size": 27.9}, "HSE06 against r²SCAN+rVV10": {"on_each_member's_sign": {"agree": 5, "disagree": 0}, "on_each_pair's_order": {"agree": 8, "disagree": 0, "too_close_to_tell": 2}, "mean_difference": 0.144, "mean_absolute_difference_as_percent_of_the_mean_size": 2.1, "mean_absolute_difference_in_changes_between_members_as_percent_of_their_mean_size": 6.9}}}, {"quantity": "the wurtzite phase's thickness coupling kt², in %", "methods_and_checks": ["DFT, for one domain at 0 K, from structures that the learned potential PET-MAD proposed. Each functional has its own relaxations. Against measurements, the coupling of stress-free cells in r²SCAN+rVV10 had errors of −4 to +94% (7 values) in AlN and its alloys."], "members": [{"member": "Y", "r²SCAN+rVV10": 12.3, "r²SCAN": 11.5, "PBEsol": 13.8, "LDA": 14.8, "HSE06": 12.8}, {"member": "La", "r²SCAN+rVV10": 10.0, "r²SCAN": 9.3, "PBEsol": 11.4, "LDA": 12.3, "HSE06": 10.4}, {"member": "Lu", "r²SCAN+rVV10": 12.7, "r²SCAN": 11.8, "PBEsol": 14.1, "LDA": 15.1, "HSE06": 13.1}, {"member": "Gd", "r²SCAN+rVV10": 11.7, "r²SCAN": 10.9, "PBEsol": 13.1, "LDA": 14.1, "HSE06": 12.1}, {"member": "In", "r²SCAN+rVV10": 10.9, "r²SCAN": 10.2, "PBEsol": 11.9, "LDA": 12.7, "HSE06": 11.2}], "agreement": {"margin": 0.15, "all methods": {"on_each_member's_sign": {"agree": 5, "disagree": 0}, "on_each_pair's_order": {"agree": 10, "disagree": 0}}, "r²SCAN against r²SCAN+rVV10": {"on_each_member's_sign": {"agree": 5, "disagree": 0}, "on_each_pair's_order": {"agree": 10, "disagree": 0}, "mean_difference": -0.78, "mean_absolute_difference_as_percent_of_the_mean_size": 6.8, "mean_absolute_difference_in_changes_between_members_as_percent_of_their_mean_size": 7.4}, "PBEsol against r²SCAN+rVV10": {"on_each_member's_sign": {"agree": 5, "disagree": 0}, "on_each_pair's_order": {"agree": 10, "disagree": 0}, "mean_difference": 1.34, "mean_absolute_difference_as_percent_of_the_mean_size": 11.6, "mean_absolute_difference_in_changes_between_members_as_percent_of_their_mean_size": 14.7}, "LDA against r²SCAN+rVV10": {"on_each_member's_sign": {"agree": 5, "disagree": 0}, "on_each_pair's_order": {"agree": 10, "disagree": 0}, "mean_difference": 2.28, "mean_absolute_difference_as_percent_of_the_mean_size": 19.8, "mean_absolute_difference_in_changes_between_members_as_percent_of_their_mean_size": 22.1}, "HSE06 against r²SCAN+rVV10": {"on_each_member's_sign": {"agree": 5, "disagree": 0}, "on_each_pair's_order": {"agree": 10, "disagree": 0}, "mean_difference": 0.4, "mean_absolute_difference_as_percent_of_the_mean_size": 3.5, "mean_absolute_difference_in_changes_between_members_as_percent_of_their_mean_size": 5.9}}}, {"quantity": "the wurtzite phase's C33, in GPa", "methods_and_checks": ["DFT, for one domain at 0 K, from structures that the learned potential PET-MAD proposed. Each functional has its own relaxations. Against measurements, the stiffness of stress-free cells in r²SCAN+rVV10 had errors of −16 to +14% (19 values) in AlN and its alloys."], "members": [{"member": "Y", "r²SCAN+rVV10": 274.0, "r²SCAN": 275.0, "PBEsol": 249.0, "LDA": 257.0, "HSE06": 271.0}, {"member": "La", "r²SCAN+rVV10": 282.0, "r²SCAN": 283.0, "PBEsol": 256.0, "LDA": 266.0, "HSE06": 279.0}, {"member": "Lu", "r²SCAN+rVV10": 274.0, "r²SCAN": 275.0, "PBEsol": 249.0, "LDA": 257.0, "HSE06": 271.0}, {"member": "Gd", "r²SCAN+rVV10": 277.0, "r²SCAN": 278.0, "PBEsol": 252.0, "LDA": 261.0, "HSE06": 274.0}, {"member": "In", "r²SCAN+rVV10": 290.0, "r²SCAN": 291.0, "PBEsol": 266.0, "LDA": 276.0, "HSE06": 288.0}], "agreement": {"margin": 1.5, "all methods": {"on_each_member's_sign": {"agree": 5, "disagree": 0}, "on_each_pair's_order": {"agree": 9, "disagree": 0, "too_close_to_tell": 1}}, "r²SCAN against r²SCAN+rVV10": {"on_each_member's_sign": {"agree": 5, "disagree": 0}, "on_each_pair's_order": {"agree": 9, "disagree": 0, "too_close_to_tell": 1}, "mean_difference": 1.0, "mean_absolute_difference_as_percent_of_the_mean_size": 0.4, "mean_absolute_difference_in_changes_between_members_as_percent_of_their_mean_size": 0.0}, "PBEsol against r²SCAN+rVV10": {"on_each_member's_sign": {"agree": 5, "disagree": 0}, "on_each_pair's_order": {"agree": 9, "disagree": 0, "too_close_to_tell": 1}, "mean_difference": -25.0, "mean_absolute_difference_as_percent_of_the_mean_size": 8.9, "mean_absolute_difference_in_changes_between_members_as_percent_of_their_mean_size": 10.0}, "LDA against r²SCAN+rVV10": {"on_each_member's_sign": {"agree": 5, "disagree": 0}, "on_each_pair's_order": {"agree": 9, "disagree": 0, "too_close_to_tell": 1}, "mean_difference": -16.0, "mean_absolute_difference_as_percent_of_the_mean_size": 5.7, "mean_absolute_difference_in_changes_between_members_as_percent_of_their_mean_size": 17.5}, "HSE06 against r²SCAN+rVV10": {"on_each_member's_sign": {"agree": 5, "disagree": 0}, "on_each_pair's_order": {"agree": 9, "disagree": 0, "too_close_to_tell": 1}, "mean_difference": -2.8, "mean_absolute_difference_as_percent_of_the_mean_size": 1.0, "mean_absolute_difference_in_changes_between_members_as_percent_of_their_mean_size": 5.0}}}]}